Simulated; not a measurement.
{"material": "amorphous In₆₅Sn₂₅Si₁₀ oxide", "family": "amorphous oxide semiconductors", "design": {"base": "In", "second": "Si", "second_percent": 10, "third": "Sn", "third_percent": 25, "fourth": null, "fourth_percent": 0}, "nominal_atomic_percent": {"In": 24.3, "O": 62.62, "Si": 3.74, "Sn": 9.35}, "method": "One cell of this glass, which learned potentials quenched from the melt and DFT then relaxed. One cell's values scatter about the glass's. Springs kept the hot anions from pairing. So fast a quench leaves more disorder than a real glass has, and the composition may really crystallise or unmix. VASP then calculated the cells in r²SCAN+rVV10 at one k-point, without spin. A cell counts as relaxed if no force is over 0.15 eV/Å. A learned potential proposes how the ions follow a strain or a field, and directions in which it slides are pinned. That can leave one cell's modulus a fifth too high. The moduli are Voigt's averages, an upper bound. Neighbours are counted within 1.32 times the cation's usual distance to its three nearest anions, and their means are over the cations. The mean bond length averages each kind of bond's median. The formation energy is from the elements' crystals and molecules, whose runs had their own cutoff and k-meshes, with no correction. The electrons' responses are plain r²SCAN's. ε∞ is from our DFT code, by perturbation theory on a 3×3×3 mesh, with the cells as VASP had relaxed them. The ions' part of κ is VASP's, with Born charges from a finite field at one k-point. The spectrum is VASP's, of independent electrons on a 3×3×3 mesh, with the empty bands raised by HSE06's shift. Tauc's line is fitted where α is 30,000 to 200,000 per cm, and no gap is given where it ends well below the cells' lowest transitions. The index is at 633 nm, from our DFT code's ε∞, with that spectrum's dispersion.", "check_against_measurements": {"summary": "Against measurements on dense films and bulk glasses of oxides and oxynitrides, this method's mean error, and its root-mean-square error in a change, were: density 1% low and 5% (45 cases); Young's modulus 18% low and 21% (29 cases); index 1% high and 3% (34 cases); dielectric constant κ 3% low and 37% (76 cases); Tauc gap 13% low and 23% (31 cases, and 1 with no value). Over amorphous materials of all sorts, they were 1% high and 2% for 50 bond lengths, and 1% high and 13% for 53 coordination numbers. No formation energy or thermal conductivity was compared. Those cases had ε∞ from VASP's finite field at one k-point, so the index and κ with our DFT code's ε∞ haven't been compared with measurements.", "properties": {"density": {"bar": "met", "least_change_taken_as_resolved": "12%"}, "Young's modulus": {"bar": "missed, with an error in a change of 21% (23% among films), against a bar of 11% and 64% for predicting no change", "least_change_taken_as_resolved": "26%"}, "refractive index": {"bar": "missed, with an error in a change of 4.1% among films, against a bar of 3.5% and 19% for predicting no change", "least_change_taken_as_resolved": "7%"}, "dielectric constant κ": {"bar": "missed, with an error in a change of 37% (45% among films), against a bar of 15% and 90% for predicting no change", "least_change_taken_as_resolved": "57%"}, "mean bond length": {"bar": "missed, with an error in a change of 2.7% among films, against a bar of 2% and 22% for predicting no change", "least_change_taken_as_resolved": "4%"}, "mean coordination number": {"bar": "missed, with an error in a change of 13% (15% among films), against a bar of 10% and 69% for predicting no change", "least_change_taken_as_resolved": "17%"}}}, "atoms_in_the_cell": {"In": 24, "O": 62, "Si": 4, "Sn": 9}, "density_g_per_cm3": 6.474, "youngs_modulus_gpa": 115.084, "mean_coordination": 5.703, "mean_bond_length_angstrom": 2.109, "formation_energy_ev_per_atom": -1.921, "static_dielectric_constant": 15.048, "refractive_index": 2.111, "tauc_gap_ev": 2.297, "bulk_modulus_gpa": 117.423, "shear_modulus_gpa": 43.049, "electronic_dielectric_constant": 4.217, "hse06_gap_between_levels_at_gamma_ev": 2.11, "failures": [], "structure_from_the_learned_potential": {"cubic_cell_side_angstrom": 10.841, "positions_angstrom": {"In": [[2.051, 6.463, 4.15], [8.71, 1.105, 4.317], [6.866, 10.196, 7.568], [3.783, 4.778, 8.844], [7.736, 7.07, 1.968], [2.405, 3.601, 2.676], [4.474, 7.231, 2.437], [6.577, 9.562, 4.413], [1.075, 6.683, 0.527], [0.6, 1.283, 2.015], [6.704, 4.484, 3.705], [3.611, 1.635, 0.28], [0.88, 5.851, 7.492], [1.285, 9.139, 6.844], [6.738, 2.362, 8.888], [9.056, 3.493, 1.368], [6.395, 7.178, 9.262], [9.689, 3.023, 6.993], [3.155, 9.091, 9.803], [9.026, 5.327, 9.68], [2.877, 0.171, 4.503], [8.739, 7.08, 6.404], [5.847, 1.471, 2.532], [5.692, 2.039, 5.675]], "O": [[7.453, 0.06, 2.864], [2.025, 7.174, 6.105], [9.665, 10.342, 10.319], [5.757, 5.599, 2.146], [6.985, 3.262, 1.792], [9.913, 7.043, 10.473], [4.091, 6.837, 4.494], [1.852, 5.422, 9.675], [3.371, 8.332, 0.949], [10.808, 10.226, 8.161], [9.621, 2.833, 4.912], [3.268, 9.299, 3.294], [9.033, 1.376, 8.287], [2.783, 2.844, 9.062], [7.024, 2.394, 4.12], [3.105, 8.468, 7.873], [1.873, 1.675, 3.579], [5.341, 3.756, 8.006], [8.069, 8.571, 8.322], [8.767, 8.523, 4.893], [5.33, 4.108, 5.225], [6.263, 8.159, 2.936], [8.6, 5.188, 2.858], [3.4, 2.412, 6.038], [6.822, 0.31, 9.505], [1.822, 2.724, 0.793], [9.245, 8.468, 2.045], [9.479, 1.459, 1.218], [0.411, 1.589, 9.709], [3.336, 0.284, 9.51], [7.316, 9.357, 0.506], [1.206, 8.369, 10.006], [5.351, 1.043, 7.473], [2.617, 10.762, 6.556], [0.036, 3.555, 2.65], [10.096, 5.282, 6.08], [10.104, 10.704, 3.109], [1.067, 8.353, 2.14], [5.687, 8.893, 6.232], [0.939, 9.504, 4.855], [0.016, 6.594, 3.803], [7.825, 3.688, 10.202], [5.111, 6.389, 7.558], [2.575, 4.731, 7.044], [4.997, 0.471, 4.308], [7.566, 3.161, 7.005], [0.932, 2.657, 6.69], [7.762, 5.942, 8.063], [2.092, 10.725, 1.267], [4.196, 2.673, 2.114], [7.404, 6.21, 0.099], [4.928, 5.819, 10.239], [2.482, 5.791, 2.143], [10.497, 4.557, 0.258], [10.511, 4.312, 8.491], [7.516, 0.153, 5.758], [5.228, 0.187, 0.832], [7.354, 5.884, 5.32], [10.575, 7.611, 7.548], [5.352, 8.987, 9.744], [5.228, 2.845, 10.421], [1.806, 4.314, 4.648]], "Si": [[6.129, 10.175, 10.618], [10.172, 0.595, 9.112], [2.15, 3.477, 6.061], [2.406, 9.282, 1.928]], "Sn": [[0.98, 3.495, 9.918], [8.795, 10.37, 1.422], [3.321, 1.301, 7.796], [10.078, 8.601, 9.283], [10.418, 8.661, 3.692], [6.415, 4.884, 6.78], [6.08, 4.47, 0.418], [10.179, 4.665, 4.155], [4.112, 7.624, 6.362]]}}, "structure_relaxed_by_dft": {"cubic_cell_side_angstrom": 10.813, "positions_angstrom": {"In": [[2.042, 6.46, 4.136], [8.698, 1.095, 4.316], [6.839, 10.166, 7.56], [3.778, 4.764, 8.82], [7.731, 7.056, 1.956], [2.408, 3.602, 2.669], [4.464, 7.196, 2.429], [6.555, 9.536, 4.397], [1.06, 6.66, 0.53], [0.602, 1.286, 2.014], [6.684, 4.472, 3.698], [3.602, 1.632, 0.285], [0.883, 5.837, 7.474], [1.272, 9.114, 6.834], [6.725, 2.351, 8.861], [9.04, 3.485, 1.367], [6.373, 7.157, 9.245], [9.664, 3.018, 6.976], [3.136, 9.07, 9.778], [8.998, 5.311, 9.652], [2.87, 0.166, 4.494], [8.712, 7.07, 6.384], [5.835, 1.468, 2.53], [5.684, 2.03, 5.667]], "O": [[7.439, 0.057, 2.849], [2.002, 7.152, 6.09], [9.641, 10.316, 10.295], [5.722, 5.559, 2.145], [6.981, 3.233, 1.784], [9.864, 7.03, 10.468], [4.088, 6.81, 4.485], [1.851, 5.424, 9.645], [3.374, 8.304, 0.938], [10.754, 10.205, 8.124], [9.606, 2.826, 4.9], [3.281, 9.263, 3.291], [8.982, 1.381, 8.27], [2.765, 2.845, 9.029], [7.022, 2.388, 4.112], [3.093, 8.439, 7.854], [1.886, 1.68, 3.568], [5.319, 3.727, 7.969], [8.041, 8.548, 8.311], [8.742, 8.503, 4.866], [5.306, 4.094, 5.209], [6.249, 8.131, 2.924], [8.578, 5.179, 2.847], [3.398, 2.398, 6.006], [6.811, 0.314, 9.501], [1.821, 2.723, 0.792], [9.238, 8.454, 2.024], [9.457, 1.456, 1.195], [0.402, 1.599, 9.675], [3.315, 0.288, 9.488], [7.299, 9.312, 0.505], [1.188, 8.35, 9.982], [5.336, 1.02, 7.463], [2.596, 10.737, 6.548], [0.039, 3.541, 2.642], [10.07, 5.275, 6.064], [10.092, 10.682, 3.1], [1.076, 8.329, 2.135], [5.673, 8.868, 6.222], [0.949, 9.472, 4.841], [0.008, 6.579, 3.777], [7.803, 3.67, 10.167], [5.09, 6.371, 7.544], [2.586, 4.725, 7.015], [4.989, 0.458, 4.298], [7.548, 3.159, 6.973], [0.935, 2.649, 6.68], [7.736, 5.923, 8.04], [2.1, 10.703, 1.266], [4.207, 2.699, 2.108], [7.382, 6.181, 0.105], [4.916, 5.799, 10.217], [2.473, 5.778, 2.126], [10.478, 4.561, 0.264], [10.484, 4.301, 8.469], [7.504, 0.144, 5.752], [5.202, 0.173, 0.846], [7.331, 5.884, 5.298], [10.53, 7.586, 7.538], [5.333, 8.966, 9.71], [5.203, 2.834, 10.384], [1.793, 4.313, 4.633]], "Si": [[6.109, 10.141, 10.599], [10.133, 0.599, 9.086], [2.154, 3.47, 6.036], [2.416, 9.255, 1.921]], "Sn": [[0.98, 3.497, 9.896], [8.774, 10.346, 1.413], [3.309, 1.303, 7.776], [10.034, 8.575, 9.265], [10.394, 8.64, 3.677], [6.394, 4.876, 6.757], [6.058, 4.442, 0.426], [10.151, 4.654, 4.141], [4.097, 7.603, 6.342]]}}, "run_times": ["r²SCAN response to a field in our DFT code, 4 runs (99 atoms): 26 to 31 s each on one H100."]}